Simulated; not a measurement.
{"formula": "La2Hf2O7", "space_group": "Fd-3m", "property": "refractive index and optical absorption", "method": {"name": "r²SCAN by independent particles, moved to HSE06's gap, without excitons, local fields, phonons or spin–orbit coupling", "program": "dft", "known_error": "In our tests on 54 crystals with direct gaps over 1.2 eV, it missed the refractive index measured below the gap by 3% on average, while Abbe numbers were about a quarter too high, and absorption near the edge was often only half the measured."}, "notes": ["r²SCAN misplaces the f levels of La, so the transitions from or to them are unreliable.", "Coordinates of k are in the reciprocal axes of the conventional cell.", "The remaining notes are on the crystal's structure and ground state.", "The gap in r²SCAN is typically 20 to 30% too narrow, by our tests."], "caution": "Some of these results are doubtful; see the notes after them.", "structure": {"origin_choice": 2, "cell": {"a": 10.774}, "sites": [["La", "16c", 0, 0, 0], ["Hf", "16d", 0.5, 0.5, 0.5], ["O", "8a", 0.125, 0.125, 0.125], ["O", "48f", 0.4201, 0.125, 0.125]], "relaxed_in": "r²SCAN", "starting_structure": "a calculated one from the Materials Project"}, "values": {"refractive_index_at_long_wavelengths": 2.0, "electronic_permittivity": 4.0, "refractive_index_at_589_nm": 2.03, "abbe_number": 46, "onset_of_direct_absorption_at_1_per_μm_eV": 6.15, "onset_above_band_gap_eV": 0.17, "onset_of_direct_absorption_at_10_per_μm_eV": 6.62, "direct_absorption_at_589_nm_per_μm": 0, "efficiency_of_an_ideal_solar_cell_0.5_μm_thick_by_direct_absorption_percent": 0.0}, "ground_state": {"method": "r²SCAN", "program": "dft", "energy_above_hull_meV_per_atom": 0, "magnetic_order": "none"}, "notes_on_the_results": {"notes": ["Every transition is moved up by 1.15 eV, which makes the least direct gap 5.99 eV, as in HSE06. That is also its band gap.", "The transition across r²SCAN's least direct gap, at a point near k = (0.89, 0, 0), is weak: its Kane energy 2|p|²/m is 0.03 eV, as a mean over polarisations. That is summed over the 2 transitions within about 0.03 eV of the lowest. The first transition at that point whose mean Kane energy is 1 eV or more lies 1.30 eV higher.", "Up to 13 eV, the mean ε₂, smoothed, has peaks of 6.7 at 8.1 eV, 6.8 at 9.9 eV and 4.8 at 12.5 eV.", "Spin–orbit coupling, which is left out, narrows the least direct gap by 0.09 eV, and may move the onsets by as much.", "The onsets share the error of HSE06's gap. In our tests on crystals other than halides to which it gave 4 to 6 eV, HSE06 missed 14 measured band gaps by 0.4 eV on average, nearly always too narrow, and 28 edges of absorption by as much, either way.", "The remaining notes are on the crystal's structure and ground state.", "Learned potentials relaxed some other structures of this formula and put them higher, and DFT didn't calculate them, so one may still be lower."]}, "run_times": {"this_property": ["HSE06 single point with band energies (22 atoms, 16 k-points, bands at 1 k-point): 29 s on 16 vCPUs (AMD EPYC).", "r²SCAN single point with independent-particle optics, 2 runs (22 atoms, 4×4×4 k-mesh): 31 s (1 k-point for the optics, 110 empty bands) and 9.9 min (135 empty bands) on 4 vCPUs (AMD EPYC).", "Together these used 49 vCPU-minutes."]}}